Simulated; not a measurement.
{"formula": "YPd4GaAl2", "space_group": "R-3m", "property": "orbital make-up of the electronic states", "method": {"name": "r²SCAN, with Löwdin's projections of the states", "program": "our DFT code", "known_error": "In our tests on 61 crystals, our DFT code and VASP agreed within 0.05 eV on a centre and 1 point on a share nine times in ten, but another choice of orbitals often changes a share by 10 to 60% of itself, and typically moves a centre by 0.1 eV, or by 0.3 for an early metal's d and 0.7 for a metal's p."}, "notes": ["Our DFT code projects the states on free atoms' orbitals, made orthogonal by Löwdin's method, and our own script averages over energy, so counts and shares are approximate.", "A shell's centre is the mean energy of the middle 80% of its filled states, over all its element's atoms, and its marks are the means around their 10% and 90% points. Its count includes its share of the bonds, so a formally empty shell has one too.", "Energies are from the Fermi level, and states are counted down to −12 eV, or −17 for Y 4d, Ga 4s, Ga 4p and Al 3p. A shell may have gaps between its marks, so its centre is a mean and needn't be a level. Weight in a distant band can pull a mark far out, and the centre too.", "Densities of states are of both spins, and are converged to about 5%, except beside narrow peaks and in dips. Those at the Fermi level are averaged over about 0.1 eV, so beside a steep edge they take in its tail.", "The rest of the states lies in shells that aren't named, such as most elements' outer s, or in no orbital, as between the atoms. Most metals' empty p shells aren't projected on, so their neighbours' counts and shares take in part of that weight.", "The d shell of Y is wide enough to take in part of the neighbours' states, so its weight in the filled states and at the Fermi level can be too high."], "values": {"filled_shells": {"Y 4d": {"electrons_per_atom": 1.8, "centre_eV": -2.15, "lower_mark_eV": -5.4, "upper_mark_eV": -0.3}, "Pd 4d": {"electrons_per_atom": 9.3, "centre_eV": -3.79, "lower_mark_eV": -5.5, "upper_mark_eV": -2.4}, "Ga 4s": {"electrons_per_atom": 1.1, "centre_eV": -7.67, "lower_mark_eV": -9.9, "upper_mark_eV": -1.5}, "Ga 4p": {"electrons_per_atom": 2.1, "centre_eV": -4.62, "lower_mark_eV": -7.5, "upper_mark_eV": -0.9}, "Al 3p": {"electrons_per_atom": 2.2, "centre_eV": -3.34, "lower_mark_eV": -6.9, "upper_mark_eV": -0.6}}, "states_at_the_fermi_level_per_eV_per_atom": 0.32, "mean_states_per_eV_per_atom_in_ranges_from_the_fermi_level": {"−1.5 to 0 eV": 0.41, "−0.3 to 0 eV": 0.32, "0 to 0.3 eV": 0.38, "0 to 1.5 eV": 0.41}, "shares_at_the_fermi_level_percent": {"Y 4d": 24, "Pd 4d": 24, "Al 3p": 24, "Ga 4p": 10, "Ga 4s": 2, "the rest": 16}, "states_at_the_fermi_level_per_eV_per_atom_of_its_element": {"Y 4d": 0.63, "Pd 4d": 0.16, "Ga 4s": 0.047, "Ga 4p": 0.25, "Al 3p": 0.31}}, "structure": {"cell": {"a": 4.279, "c": 25.405}, "sites": [["Y", "3a", 0, 0, 0], ["Pd", "6c", 0, 0, 0.1334], ["Pd", "6c", 0, 0, 0.4026], ["Ga", "3b", 0, 0, 0.5], ["Al", "6c", 0, 0, 0.2423]], "relaxed_in": "r²SCAN", "starting_structure": "a calculated one from the Alexandria database"}, "ground_state": {"method": "r²SCAN", "program": "our DFT code", "energy_above_hull_meV_per_atom": 98, "magnetic_order": "none"}, "notes_on_the_results": {"notes": ["Within 1.5 eV of the Fermi level the density of states, per eV and atom and averaged over about 0.1 eV, is highest (0.58) at −0.85 eV. Within 1.5 eV of the Fermi level it is lowest (0.29) at the lower end of that range."]}, "run_times": {"this_property": ["Our DFT code, r²SCAN single point with density of states (8 atoms, 10×10×10 k-mesh, 18×18×18 k-mesh for the density of states): 18 s on 16 vCPUs (AMD EPYC)."]}}